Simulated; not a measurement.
{"formula": "TiV2Ru3", "space_group": "P4/mmm", "property": "Bader charges", "method": {"name": "r²SCAN, with Bader's analysis of the density", "program": "our DFT code", "known_error": "In our tests on over 100 crystals, our DFT code's and VASP's mean charges of an element differed by 0.01 e in the median, and by about 0.3 e at most, in perchlorates, where our DFT code's match a calculation with all the electrons."}, "notes": ["Sites are numbered by element in the order of the structure's list, and are given only where an element's atoms differ by 0.05 e or more.", "A Bader charge is not an oxidation state: in a salt it's usually smaller, and in an alloy it also counts how the atoms share the space.", "Our own script averages the atoms' charges, and gives any maximum of the density on a bond between two like atoms of a non-metal or metalloid to those atoms.", "Electrons between the atoms, as in an electride, count as an atom's unless the density has a maximum there.", "The remaining notes are on the crystal's structure and ground state.", "r²SCAN can give a metal moments that are too large, or that the real one lacks, and can choose the wrong order."], "values": {"mean_charges_e": {"Ti": 1.44, "V": 1.12, "Ru": -1.22}, "charges_of_unlike_sites_e": {"Ru1": -1.13, "Ru2": -1.27}, "mean_basin_volumes_Å3": {"Ti": 8.9, "V": 9.4, "Ru": 18.2}}, "structure": {"cell": {"a": 3.013, "c": 9.076}, "sites": [["Ti", "1a", 0, 0, 0], ["V", "2g", 0, 0, 0.3351], ["Ru", "1d", 0.5, 0.5, 0.5], ["Ru", "2h", 0.5, 0.5, 0.1702]], "relaxed_in": "r²SCAN", "starting_structure": "a calculated one from the Alexandria database"}, "ground_state": {"method": "r²SCAN", "program": "our DFT code", "energy_above_hull_meV_per_atom": 34, "magnetic_order": "ferromagnetic"}, "run_times": {"this_property": ["Our DFT code, r²SCAN single point with Bader charges (6 atoms, 1,024 k-points, spin-polarised): 57 s on 4 vCPUs (AMD EPYC)."]}}